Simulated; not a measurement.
{"formula": "YMg4Co", "space_group": "Pmma", "property": "magnetic ground state among collinear orders", "method": {"name": "r²SCAN", "program": "dft", "known_error": "On metals of V to Ni other than oxides and halides in our tests, it told rightly whether a magnet has a net moment or is an antiferromagnet in 82 of 96, made strong magnets' net moments 14% too large on average, and gave moments to 13 of 22 that have no magnetic order. Its competing phases and elements may have used any of our builds. Put on one zero, their energies agreed within 0.13 meV per atom in nine of ten, but about one magnetic run in fifty ended in another state."}, "notes": ["The moments are spins alone, and a site's is that within a sphere whose radius is about 0.4 of its atom's shortest bond.", "The polarisation is averaged over about 0.1 eV.", "Moments that are too large can reverse the polarisation's sign, as they do in iron.", "r²SCAN puts the magnetic metals Cr, Fe and Co too low in energy beside many of their compounds, so one that has been made can seem unstable, most of all where that element is among its competing phases.", "In our tests r²SCAN made most magnetic metals' net moments too large, a few by over half. A weak moment can be several times too large, and even a large one may not be real."], "caution": "Some of these results are doubtful; see the notes after them.", "structure": {"cell": {"a": 8.693, "b": 4.063, "c": 7.363}, "sites": [["Y", "2e", 0.25, 0, 0.4101], ["Mg", "2a", 0, 0, 0], ["Mg", "2f", 0.25, 0.5, 0.0458], ["Mg", "4j", 0.0624, 0.5, 0.6947], ["Co", "2e", 0.25, 0, 0.7874]], "relaxed_in": "r²SCAN", "starting_structure": "a guess, made by putting other elements into a known structure and scaling its cell"}, "values": {"magnetic_order": "ferromagnetic", "kind_of_order_is_decided_in_this_method": true, "net_moment_μB_per_formula_unit": 0.9, "magnetisation_T": 0.081, "site_moments_μB": {"Y": -0.11, "Co": 1.41}, "spin_polarisation_at_fermi_level_percent": 26, "list_of_orders": [{"order": "parallel spins", "energy_meV_per_magnetic_atom": 0}, {"order": "spins opposed in none of the Co–Co pairs at 4.07 Å, none at 5.35 Å, all at 6.06 Å and all at 7.37 Å", "energy_meV_per_magnetic_atom": 14.3}, {"order": "spins opposed in all of the Co–Co pairs at 4.07 Å, all at 5.35 Å, none at 6.06 Å and all at 7.37 Å", "energy_meV_per_magnetic_atom": 23}, {"order": "spins opposed in all of the Co–Co pairs at 4.07 Å, none at 5.35 Å, none at 6.06 Å and none at 7.37 Å", "energy_meV_per_magnetic_atom": 24}]}, "ground_state": {"method": "r²SCAN", "program": "dft", "energy_above_hull_meV_per_atom": 89}, "notes_on_the_results": {"notes": ["By their coarse meshes of k-points, the list's energies can be several meV off.", "This is the lowest state found from 13 collinear starts. The list's distances and energies, per Co, are from rougher runs with fewer k-points, on the structure relaxed from parallel spins. With the two compared states relaxed and with the full k-points, the best other state lies 14.1 meV per Co higher. The list leaves out further states, from +26 up."]}}